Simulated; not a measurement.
{"formula": "LaTiVO6", "space_group": "P3", "property": "Bader charges", "method": {"name": "r²SCAN, with Bader's analysis of the density", "program": "our DFT code", "known_error": "In our tests on over 100 crystals, our DFT code's and VASP's mean charges of an element differed by 0.01 e in the median, and by about 0.3 e at most, in perchlorates, where our DFT code's match a calculation with all the electrons."}, "notes": ["Sites are numbered by element in the order of the structure's list, and are given only where an element's atoms differ by 0.05 e or more.", "A Bader charge is not an oxidation state: in a salt it's usually smaller, and in an alloy it also counts how the atoms share the space.", "Our own script averages the atoms' charges, and gives any maximum of the density on a bond between two like atoms of a non-metal or metalloid to those atoms.", "The remaining notes are on the crystal's structure and ground state.", "In our tests on thirteen oxides of pentavalent V, the gap in r²SCAN was from 13% narrower than the measured one to 30% wider, and more often wider."], "structure": {"cell": {"a": 5.074, "c": 5.185}, "sites": [["La", "1a", 0, 0, 0], ["Ti", "1b", "1/3", "2/3", 0.4402], ["V", "1c", "2/3", "1/3", 0.5307], ["O", "3d", 0.3833, 0.0112, 0.6907], ["O", "3d", 0.3832, 0.3724, 0.2756]], "relaxed_in": "r²SCAN", "starting_structure": "a calculated one from the Alexandria database"}, "values": {"mean_charges_e": {"La": 2.3, "Ti": 2.3, "V": 2.35, "O": -1.16}, "charges_of_unlike_sites_e": {"O1": -1.12, "O2": -1.2}, "mean_basin_volumes_Å3": {"La": 19.0, "Ti": 6.9, "V": 6.3, "O": 13.9}}, "ground_state": {"method": "r²SCAN", "program": "our DFT code", "energy_above_hull_meV_per_atom": 94, "magnetic_order": "none"}, "run_times": {"this_property": ["Our DFT code, r²SCAN single point with Bader charges (9 atoms, 375 k-points): 20 s on 4 vCPUs (AMD EPYC)."]}}